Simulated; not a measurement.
{"formula": "W2Al5", "space_group": "P4/mbm", "property": "relaxed structure and formation energy", "method": {"name": "r²SCAN", "program": "our DFT code", "known_error": "On alloys and other crystals with few anions or none in our tests, it missed measured formation enthalpies by 0.05 eV per atom and volumes by 1.5% on average. Its competing phases and elements may have used any of our builds. Put on one zero, their energies agreed within 0.13 meV per atom in nine of ten, but about one magnetic run in fifty ended in another state."}, "notes": ["A learned potential took the relaxation's first steps, and DFT finished it. No distortion of lower symmetry was looked for, except any that an order of spins or orbitals brings, so the crystal may be unstable against one.", "The values with spin–orbit coupling rest on a further run, with no atom moved. All the others leave it out. In our tests on six compounds, our DFT code and VASP differed by 0.01 eV per atom on average in the coupling's effect on the formation energy.", "The hull is built from a list of measured and predicted phases of these elements, in the same method. Most of those were relaxed by a learned potential and then loosely by DFT, which in a few left the potential's cell as it was.", "In our tests the cohesive energies of 22 transition metals missed by 0.4 eV per atom on average, and a compound carries its elements' errors in proportion.", "The states at the Fermi level are averaged over about 0.1 eV.", "A label such as Al1 counts that element's sites, in the structure's order.", "The formation energy is relative to bcc W and fcc Al.", "Our list of phases has no other structure of this formula, so none was compared."], "values": {"formation_energy_eV_per_atom": -0.092, "energy_above_hull_meV_per_atom": 105, "cohesive_energy_eV_per_atom": 4.93, "band_gap_eV": 0.0, "states_at_fermi_level_per_eV_per_atom": 0.41, "unenhanced_sommerfeld_coefficient_mJ_per_K2_per_mol_of_atoms": 0.97, "density_g_per_cm3": 7.36, "volume_Å3_per_atom": 16.2, "magnetic_order": "none", "formation_energy_with_spin_orbit_eV_per_atom": -0.081, "band_gap_with_spin_orbit_eV": 0.0, "states_at_fermi_level_with_spin_orbit_per_eV_per_atom": 0.38, "dimensions_of_bonding": 3, "is_polar": false, "nearest_neighbours_Å": {"Al–Al": 2.68, "W–Al": 2.69}, "neighbours": {"W": "10 Al (2 at 2.69, 4 at 2.76 and 4 at 2.79 Å) and 2 W at 2.73 Å", "Al1": "4 W at 2.69 Å and 6 Al (2 at 2.73 and 4 at 2.79 Å)", "Al2": "6 Al (5 at 2.68 to 2.79 and 1 at 3.13 Å) and 4 W (2 at 2.76 and 2 at 2.79 Å)"}, "lowest_mixture_of_other_formulas": [{"formula": "W3Al8", "space_group": "C2/m", "share_of_atoms": 0.973, "formation_energy_eV_per_atom": -0.2, "structure_is_by_analogy": true}, {"formula": "W3Al", "space_group": "Pm-3n", "share_of_atoms": 0.027, "formation_energy_eV_per_atom": -0.082, "structure_is_by_analogy": true}], "energy_above_that_mixture_meV_per_atom": 105}, "structure": {"cell": {"a": 9.122, "c": 2.726}, "sites": [["W", "4g", 0.1796, 0.6796, 0], ["Al", "2c", 0, 0.5, 0.5], ["Al", "8j", 0.0579, 0.1997, 0.5]], "relaxed_in": "r²SCAN", "before_relaxation": {"source": "a guess, made by putting other elements into another crystal's structure, and relaxing or resizing it with learned potentials", "space_group": "P4/mbm", "cell": {"a": 9.091, "c": 2.722}, "sites": [["W", "4g", 0.1812, 0.6812, 0], ["Al", "2c", 0, 0.5, 0.5], ["Al", "8j", 0.0578, 0.2023, 0.5]]}}, "notes_on_the_results": {"notes": ["The relaxed crystal is itself among the listed phases, one built by analogy with a form of W₂Ga₅.", "No lower state came from starting with parallel or opposed spins."]}, "run_times": {"relaxation_and_ground_state": ["The learned potential PET-MAD, first guess at the structure, which DFT may not use (14 atoms): 10 s on 4 vCPUs (AMD EPYC).", "Our DFT code, r²SCAN single point, 7 runs (14 atoms): from 9 s (144 k-points, light settings) to 28 s (144 k-points, spin-polarised, light settings) on 4 vCPUs (AMD EPYC), summing to 2.0 min.", "Our DFT code, r²SCAN single point, 3 runs (28 atoms, 72 k-points, spin-polarised, light settings): 7 to 9 s each on 16 vCPUs (AMD EPYC), summing to 24 s.", "Our DFT code, r²SCAN relaxation (14 atoms, 162 k-points, 5 steps): 8 s on 16 vCPUs (AMD EPYC).", "Our DFT code, r²SCAN single point with band energies (14 atoms, 180 k-points, bands at 126 k-points): 10 s on 16 vCPUs (AMD EPYC).", "Our DFT code, r²SCAN single point with density of states (14 atoms, 108 k-points, 864-point k-mesh for the density of states): 11 s on 16 vCPUs (AMD EPYC).", "Our DFT code, r²SCAN+SOC single point with density of states (14 atoms, 108 k-points, 864-point k-mesh for the density of states): 30 s on 16 vCPUs (AMD EPYC).", "Together these used 31 vCPU-minutes."]}}